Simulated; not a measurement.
{"formula": "Cs7O2Br3", "space_group": "I4/mmm", "property": "orbital make-up of the electronic states", "method": {"name": "r²SCAN+rVV10, with Löwdin's projections of the states", "program": "our DFT code", "known_error": "In our tests on 61 crystals, our DFT code and VASP agreed within 0.05 eV on a centre and 1 point on a share nine times in ten, but another choice of orbitals often changes a share by 10 to 60% of itself, and typically moves a centre by 0.1 eV, or by 0.3 for an early metal's d and 0.7 for a metal's p."}, "notes": ["Our DFT code projects the states on free atoms' orbitals, made orthogonal by Löwdin's method, and our own script averages over energy, so counts and shares are approximate.", "A shell's centre is the mean energy of the middle 80% of its filled states, over all its element's atoms, and its marks are the means around their 10% and 90% points. Its count includes its share of the bonds, so a formally empty shell has one too.", "What a shell has below the lowest energy that is counted, as in the 2s bands of N, O and F, is left out, so its count can be short.", "Energies are from the valence-band top, and states are counted down to −12 eV, or −17 for Cs 5p. A shell may have gaps between its marks, so its centre is a mean and needn't be a level. Weight in a distant band can pull a mark far out, and the centre too.", "The shares of the highest filled and the lowest empty state are means over any states that are degenerate with them. Those within 0.3 eV can differ, since a flatter band nearby can outweigh that state.", "The empty d shell of Cs isn't projected on, so the other atoms' shares take in part of that weight.", "These states are calculated without spin–orbit coupling, which would split Br 4p and Cs 5p."], "caution": "Some of these results are doubtful; see the notes after them.", "structure": {"cell": {"a": 5.691, "c": 29.108}, "sites": [["Cs", "2a", 0, 0, 0], ["Cs", "4e", 0, 0, 0.1938], ["Cs", "8g", 0, 0.5, 0.0935], ["O", "4e", 0, 0, 0.1013], ["Br", "2b", 0, 0, 0.5], ["Br", "4e", 0, 0, 0.3228]], "relaxed_in": "r²SCAN+rVV10", "starting_structure": "a calculated one from the Alexandria database"}, "values": {"filled_shells": {"Cs 5p": {"electrons_per_atom": 5.9, "centre_eV": -9.47, "lower_mark_eV": -10.2, "upper_mark_eV": -8.8}, "O 2p": {"electrons_per_atom": 5.5, "centre_eV": -0.66, "lower_mark_eV": -1.5, "upper_mark_eV": -0.1}, "Br 4p": {"electrons_per_atom": 5.8, "centre_eV": -4.0, "lower_mark_eV": -4.4, "upper_mark_eV": -3.8}}, "shares_within_0.3_eV_of_the_valence_band_top_percent": {"O 2p": 90, "the rest": 10}, "shares_within_0.3_eV_of_the_conduction_band_bottom_percent": {"Br 4p": 1, "O 2p": 1, "the rest": 98}, "shares_of_the_highest_filled_state_percent": {"O 2p": 91, "the rest": 9}, "shares_of_the_lowest_empty_state_percent": {"the rest": 99}}, "ground_state": {"method": "r²SCAN+rVV10", "program": "our DFT code", "energy_above_hull_meV_per_atom": 57, "magnetic_order": "none"}, "notes_on_the_results": {"notes": ["The highest energy at which Cs 5p holds most of the states is −8.45 eV, and the next band begins 3.90 eV above that.", "The rest of the states lies in shells that aren't named, such as most elements' outer s, or in no orbital, as between the atoms. At the conduction-band bottom it is so large that the named shells are a poor description. Most metals' empty p shells aren't projected on, so their neighbours' counts and shares take in part of that weight.", "The remaining notes are on the crystal's structure and ground state.", "At its size, the gap in r²SCAN+rVV10 is typically 20 to 40% too narrow, by our tests, and can be under half the real one."]}, "run_times": {"this_property": ["Our DFT code, r²SCAN+rVV10 single point with density of states (12 atoms, 6×6×6 k-mesh, 10×10×10 k-mesh for the density of states): 56 s on 16 vCPUs (Intel Xeon)."]}}